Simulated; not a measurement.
{"material": "amorphous SiO₂/largely crystalline HfO₂ with an oxide layer of In, at 3.6×10¹⁴ cations/cm²", "family": "thinner and thicker dipole layers between amorphous silica and largely crystalline hafnia", "design": {"dopant": "In", "codopant": null, "share": 50, "cations": 4}, "added_cations_1e14_per_cm2": {"In": 3.63}, "method": "Learned potentials made this structure. NEP89 quenched the two films, and PET-MAD relaxed them, and then, with every mass set to 25 u, melted the middle of the stack at 5000 K, held it at 3200 K for 4.5 ps, cooled it to 1400 K in 9 ps and then to 100 K, and relaxed it. r²SCAN at 500 eV (PAW, Γ point, dipole correction) then relaxed it for up to 12 steps, towards 0.12 eV/Å. Atoms tagged 0 stayed where the potentials put them, and those tagged 2 moved as one body. The undoped stacks' and crystalline oxides' values were calculated beforehand in the DFT code, with the same PAW files. A threshold shift is the vacuum step of a blank, which is the same stack with a layer of HfO₂, less this stack's. The blank's layer has as many cations as this one. What HSE06 adds to the blank is taken from a blank with eight. No cell was tested for whether bonds still join the silica to the hafnia.", "check_against_measurements": "At this dose the method failed its check. With La, Al and Y, mean shifts from the blank were 0.165 V off, where predicting no shift gives 0.166, though the three came out in the measured order. From the stack with no layer, which wasn't the check's zero, they were 0.05 V off. The measured values were interpolated or scaled from other doses, and the other elements and quantities are unchecked at this one. No measured shift was compared for In.", "limits": "There is no silicon channel, gate metal or fixed charge, and the layer was put at the interface by hand. The potentials have no explicit long-range electrostatics. PET-MAD's energies favour large dipoles more than r²SCAN's do, so it probably exaggerates differences between layers. The slab's free faces can set its gap. The melt's height is fixed by an assumed volume for each oxide, which the added thickness mostly repeats.", "note": "This is one small glass. Its step scatters from glass to glass by 0.6 to 1.2 V, depending on the layer, so only the mean of many is a prediction. A state's shares are as the DFT code divides it among the atoms, and another division would give other shares.", "zero_of_the_shifts": "The blank only adds HfO₂ to HfO₂, which should shift nothing, yet its vacuum step lies 0.21 ± 0.05 V from that of the stack with no layer, for an unknown cause. So the zero of these shifts is unsure by about that much, and those from the blank were mostly more negative than the measured ones. This layer's mean shift is negative from the blank and positive from the stack with no layer, so the calculation doesn't show which way it moves a threshold.", "threshold_shift_of_all_cells_V": {"mean": -0.152, "standard_error": 0.062, "cells": 127, "mean_from_the_stack_with_no_layer": 0.06}, "r2SCAN": {"vacuum_step_hafnia_less_silica_eV": -2.064, "slab_gap_eV": 2.98, "highest_filled_state_shares": {"Si": 0.03, "O": 0.95, "Hf": 0.01, "In": 0.0}, "lowest_empty_state_shares": {"Si": 0.01, "O": 0.52, "Hf": 0.04, "In": 0.44}, "threshold_shift_V": 0.804, "largest_force_left_eV_per_angstrom": 0.115, "dopants": {"In": {"effective_coordination_number": 4.29, "oxygen_bond_angstrom": 2.103, "share_of_its_oxygens_on_Si": 0.07, "share_of_its_oxygens_on_Hf": 0.79}}, "Si_O_Si_bridges": 44, "oxygens_on_one_Si": 8, "O_O_bonds": 0}, "structure_from_the_learned_potentials": {"cell_angstrom": [10.5, 10.5, 28.0], "elements": "Si O Si O O O O O O Si O O O O Si Si O Si O Si O O O O Si O Si Si O O Si O O Si Si Si O O O Si O Si O O O Si Si Si Si O O O O O O O O O O O Si Si O O Si O O Si O O O O O O O Hf Hf O O Hf O O O Hf O O Hf O Hf O O Hf O Hf O O Hf Hf O O Hf O O Hf O O O O Hf Hf Hf O O O O O Hf O Hf O O O O O O O O Hf Hf O O O Hf Hf Hf O O O O O O Hf Hf O In O In O O In In O O O", "tags": "0001010000110101000111100111100111110110010100100001100100011101111000111121211111212121212121111122121121212222111221222221121112212212122212221111111111", "positions_angstrom": [[9.522, 5.212, 6.507], [1.116, 10.161, 7.718], [8.882, 2.516, 6.501], [10.285, 6.198, 17.071], [2.77, 6.05, 5.675], [8.195, 3.342, 12.344], [8.828, 3.955, 5.724], [6.67, 3.954, 9.073], [2.35, 8.626, 5.793], [1.227, 9.735, 6.128], [9.584, 5.515, 12.557], [7.973, 7.515, 9.876], [7.623, 1.512, 6.234], [4.26, 8.292, 10.108], [9.323, 7.994, 6.447], [3.407, 4.44, 9.237], [2.025, 3.406, 5.412], [4.542, 7.228, 8.958], [2.175, 1.933, 7.463], [2.886, 0.434, 11.244], [8.573, 1.347, 10.731], [0.808, 1.876, 9.633], [1.796, 10.176, 12.15], [5.944, 7.46, 8.139], [6.15, 8.318, 6.759], [4.352, 10.331, 11.671], [9.845, 7.066, 12.16], [9.536, 7.925, 9.513], [2.764, 0.261, 9.619], [8.635, 5.38, 7.875], [1.447, 2.0, 6.006], [7.202, 9.793, 10.705], [6.163, 2.212, 11.019], [7.368, 8.263, 11.222], [9.428, 4.156, 11.716], [1.459, 2.858, 10.788], [1.71, 0.561, 5.285], [4.26, 3.102, 9.494], [5.963, 7.971, 11.938], [3.375, 7.465, 6.243], [9.518, 6.581, 5.665], [7.518, 1.929, 11.881], [7.717, 8.217, 6.339], [4.32, 5.738, 9.579], [3.365, 7.484, 7.869], [2.111, 4.739, 6.389], [3.605, 7.18, 15.796], [8.258, 4.146, 8.85], [6.875, 0.624, 7.4], [3.033, 4.495, 7.684], [9.944, 7.774, 7.953], [7.24, 1.206, 13.287], [0.294, 3.292, 11.822], [5.924, 9.937, 6.852], [8.842, 2.826, 8.098], [9.709, 9.508, 9.935], [4.935, 7.755, 5.788], [0.576, 4.932, 6.887], [10.242, 9.147, 5.759], [10.41, 7.11, 10.609], [8.417, 10.479, 9.863], [5.786, 2.666, 9.516], [5.98, 1.523, 8.392], [0.338, 7.719, 13.19], [4.524, 8.685, 11.653], [9.083, 4.448, 10.179], [8.481, 7.933, 12.336], [1.67, 0.915, 8.616], [10.326, 1.927, 6.129], [8.086, 10.448, 8.245], [2.08, 4.227, 10.15], [2.296, 7.328, 14.956], [8.462, 3.391, 15.276], [1.486, 3.594, 18.988], [1.468, 4.639, 22.71], [1.865, 8.781, 13.606], [8.473, 6.084, 21.18], [5.033, 8.948, 18.83], [3.519, 8.105, 12.743], [3.403, 7.824, 18.682], [8.524, 1.071, 19.056], [1.313, 1.049, 18.944], [6.716, 2.248, 20.704], [10.211, 2.453, 18.59], [1.461, 2.196, 22.648], [1.669, 8.824, 18.451], [3.217, 3.491, 22.287], [0.078, 3.694, 16.925], [6.718, 3.498, 22.291], [1.636, 2.647, 14.438], [4.971, 9.89, 22.707], [3.246, 2.457, 18.567], [10.215, 7.491, 20.689], [1.26, 10.308, 17.175], [10.099, 1.118, 16.888], [4.984, 0.906, 15.292], [8.479, 10.195, 17.54], [5.16, 10.285, 17.182], [6.721, 10.218, 20.894], [8.474, 9.896, 22.705], [6.652, 2.503, 18.518], [3.221, 4.962, 20.895], [6.841, 9.042, 17.012], [6.817, 7.574, 18.565], [10.217, 10.217, 20.883], [4.968, 3.623, 18.861], [3.216, 2.241, 20.699], [1.409, 6.347, 19.106], [4.971, 0.833, 21.185], [10.221, 8.745, 22.273], [1.469, 0.83, 21.172], [10.21, 2.245, 20.693], [1.758, 10.181, 15.175], [10.091, 9.062, 17.022], [8.529, 6.386, 19.076], [8.469, 2.203, 22.656], [4.971, 6.08, 21.183], [6.858, 6.059, 17.171], [3.222, 8.743, 22.277], [6.731, 7.496, 20.698], [3.224, 7.49, 20.694], [3.223, 10.214, 20.886], [4.965, 4.642, 22.715], [6.95, 1.052, 16.985], [3.127, 0.888, 17.158], [1.47, 7.448, 22.642], [5.043, 1.076, 18.875], [1.49, 5.022, 17.562], [10.182, 7.589, 18.556], [8.48, 7.452, 22.655], [6.72, 4.969, 20.901], [8.475, 8.841, 18.972], [8.469, 0.837, 21.178], [1.47, 6.076, 21.176], [5.012, 5.048, 17.211], [4.964, 2.198, 22.66], [8.411, 3.534, 18.481], [4.976, 7.449, 22.653], [8.47, 4.646, 22.712], [10.22, 4.963, 20.891], [4.998, 6.355, 18.959], [6.726, 8.746, 22.283], [10.216, 3.492, 22.283], [1.472, 9.89, 22.697], [8.578, 4.912, 16.892], [3.163, 3.835, 17.029], [6.737, 2.14, 15.059], [3.993, 8.618, 16.536], [4.769, 6.143, 15.471], [3.057, 1.4, 14.994], [10.308, 2.603, 15.138], [3.075, 6.397, 17.217], [6.142, 3.478, 16.632], [2.647, 2.032, 11.549]]}, "structure_after_r2SCAN": {"cell_angstrom": [10.5, 10.5, 28.0], "elements": "Si O Si O O O O O O Si O O O O Si Si O Si O Si O O O O Si O Si Si O O Si O O Si Si Si O O O Si O Si O O O Si Si Si Si O O O O O O O O O O O Si Si O O Si O O Si O O O O O O O Hf Hf O O Hf O O O Hf O O Hf O Hf O O Hf O Hf O O Hf Hf O O Hf O O Hf O O O O Hf Hf Hf O O O O O Hf O Hf O O O O O O O O Hf Hf O O O Hf Hf Hf O O O O O O Hf Hf O In O In O O In In O O O", "tags": "0001010000110101000111100111100111110110010100100001100100011101111000111121211111212121212121111122121121212222111221222221121112212212122212221111111111", "positions_angstrom": [[9.522, 5.212, 6.507], [1.116, 10.161, 7.718], [8.882, 2.516, 6.501], [10.943, 5.636, 16.991], [2.77, 6.05, 5.675], [8.172, 3.311, 12.351], [8.828, 3.955, 5.724], [6.67, 3.954, 9.073], [2.35, 8.626, 5.793], [1.227, 9.735, 6.128], [9.54, 5.522, 12.508], [8.078, 7.558, 9.932], [7.623, 1.512, 6.234], [4.421, 8.384, 10.036], [9.323, 7.994, 6.447], [3.392, 4.437, 9.246], [2.025, 3.406, 5.412], [4.542, 7.228, 8.958], [2.175, 1.933, 7.463], [2.832, 0.341, 11.303], [8.657, 1.427, 10.618], [0.792, 1.882, 9.61], [1.864, 9.985, 12.269], [5.944, 7.46, 8.139], [6.15, 8.318, 6.759], [4.349, 10.312, 11.735], [9.947, 7.053, 12.181], [9.63, 7.961, 9.527], [2.698, 0.206, 9.671], [8.635, 5.38, 7.875], [1.447, 2.0, 6.006], [7.336, 9.857, 10.727], [6.198, 2.164, 11.0], [7.517, 8.343, 11.268], [9.407, 4.131, 11.726], [1.438, 2.826, 10.796], [1.71, 0.561, 5.285], [4.268, 3.114, 9.519], [6.106, 8.062, 11.962], [3.375, 7.465, 6.243], [9.518, 6.581, 5.665], [7.589, 1.888, 11.799], [7.717, 8.217, 6.339], [4.266, 5.765, 9.612], [3.365, 7.484, 7.869], [2.111, 4.739, 6.389], [4.134, 6.685, 15.683], [8.258, 4.146, 8.85], [6.875, 0.624, 7.4], [3.033, 4.495, 7.684], [9.944, 7.774, 7.953], [7.449, 0.978, 13.109], [0.284, 3.269, 11.855], [5.924, 9.937, 6.852], [8.842, 2.826, 8.098], [9.808, 9.558, 9.899], [4.935, 7.755, 5.788], [0.576, 4.932, 6.887], [10.242, 9.147, 5.759], [10.524, 7.167, 10.635], [8.512, 10.523, 9.82], [5.792, 2.662, 9.516], [5.98, 1.523, 8.392], [0.482, 7.498, 13.293], [4.654, 8.691, 11.591], [9.09, 4.418, 10.183], [8.659, 8.036, 12.37], [1.67, 0.915, 8.616], [10.326, 1.927, 6.129], [8.086, 10.448, 8.245], [2.078, 4.194, 10.175], [2.845, 6.948, 14.827], [9.108, 2.817, 15.21], [2.14, 2.981, 18.912], [2.117, 4.006, 22.639], [2.134, 8.43, 13.598], [9.123, 5.452, 21.109], [5.661, 8.346, 18.772], [3.655, 7.88, 12.522], [4.034, 7.227, 18.609], [9.168, 0.454, 18.992], [1.926, 0.432, 18.906], [7.366, 1.616, 20.633], [10.844, 1.857, 18.531], [2.111, 1.563, 22.577], [2.296, 8.225, 18.433], [3.866, 2.859, 22.216], [0.69, 3.122, 16.884], [7.367, 2.866, 22.22], [2.316, 2.198, 14.476], [5.62, 9.257, 22.636], [3.919, 1.904, 18.519], [10.864, 6.858, 20.618], [1.906, 9.742, 17.178], [10.74, 0.549, 16.837], [5.602, 0.313, 15.273], [9.117, 9.608, 17.461], [5.799, 9.705, 17.108], [7.37, 9.586, 20.823], [9.123, 9.264, 22.634], [7.288, 1.92, 18.459], [3.87, 4.33, 20.824], [7.468, 8.467, 16.964], [7.453, 6.99, 18.489], [10.867, 9.585, 20.812], [5.623, 3.049, 18.804], [3.865, 1.609, 20.628], [2.059, 5.724, 19.042], [5.621, 0.2, 21.114], [10.87, 8.112, 22.202], [2.118, 0.197, 21.101], [10.859, 1.612, 20.622], [2.322, 9.752, 15.167], [10.751, 8.49, 16.982], [9.172, 5.76, 18.986], [9.119, 1.57, 22.585], [5.621, 5.448, 21.112], [7.484, 5.502, 17.068], [3.872, 8.111, 22.206], [7.381, 6.864, 20.627], [3.874, 6.857, 20.623], [3.872, 9.582, 20.815], [5.614, 4.009, 22.644], [7.602, 0.494, 16.901], [3.756, 0.353, 17.134], [2.12, 6.816, 22.572], [5.705, 0.482, 18.809], [2.128, 4.424, 17.491], [10.842, 7.001, 18.481], [9.13, 6.82, 22.584], [7.37, 4.336, 20.83], [9.116, 8.225, 18.881], [9.118, 0.204, 21.107], [2.12, 5.443, 21.105], [5.623, 4.515, 17.081], [5.613, 1.566, 22.59], [9.042, 2.936, 18.419], [5.626, 6.816, 22.582], [9.12, 4.014, 22.641], [10.869, 4.33, 20.82], [5.604, 5.751, 18.848], [7.376, 8.114, 22.212], [10.866, 2.86, 22.212], [2.121, 9.257, 22.627], [9.22, 4.353, 16.851], [3.825, 3.288, 16.97], [7.319, 1.648, 15.012], [4.581, 8.081, 16.481], [5.303, 5.628, 15.372], [3.701, 0.878, 14.959], [10.957, 2.039, 15.078], [3.612, 5.881, 17.085], [6.748, 2.926, 16.573], [2.558, 1.935, 11.572]]}, "run_times": ["melt and quench of 2 cells with the learned potential PET-MAD, 64 runs (154 atoms): 1,990 to 5,156 s each on 4 vCPUs (AMD EPYC, Intel Xeon).", "r²SCAN relaxation, 127 runs (154 atoms): 94 to 569 s each on 16 vCPUs (AMD EPYC, Intel Xeon).", "HSE06 single point, 4 runs (154 atoms): 332 to 412 s each on 16 vCPUs (AMD EPYC)."]}